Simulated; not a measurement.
{"formula": "Cs2ReCl6", "space_group": "Fm-3m", "property": "lattice thermal conductivity", "of": {"temperature_K": 300}, "method": {"name": "the phonons' Boltzmann equation with three-phonon, four-phonon and isotope scattering but none by spins, and wave-like tunnelling between branches, on forces from r²SCAN+rVV10", "program": "The DFT code, phono3py 4.13 and FourPhonon 1.3, with our own scripts for the force constants", "known_error": "In our test of r²SCAN near 300 K on 7 crystals with such strongly damped phonons, it was typically a factor of 1.4 from the measured value, and mostly too low. None of those was a metal or a magnet, or held hydrogen."}, "notes": ["The conductivity is a mean over directions, for the perfect lattice as it is at 0 K, whether or not that survives to this temperature.", "The force constants were fitted to the forces in 28 randomly displaced supercells, with Born charges found by perturbation theory with PBEsol+U, on the crystal as relaxed in that, with a U of 2.5 eV on Re.", "The strongest bonds set the cubic forces' share, which says little of a loosely held atom.", "The carriers' medians are weighted by the heat that each mode carries, and that of the free path needn't be the product of the other two. These medians follow whichever modes still carry the heat, so more scattering can raise them.", "Branches are counted from the lowest at each wavevector.", "The phonons' mesh has 1,331 wavevectors, and a listed mode's share of the heat is that of all its equivalent wavevectors together. The modes nearest Γ also stand for the longer waves that the mesh misses, so their shares, and those of the lowest frequencies, depend on the mesh. The four-phonon rates are sampled at random, so the lifetime and share of a mode that is scattered mostly that way can be far off.", "Tunnelling between branches is in the conductivity, and is left out of the shares of the heat and of the medians.", "The heat capacity and the diffusivity too are the vibrations' alone.", "Wavevectors q are in the reciprocal axes of the conventional cell.", "The values leave out spin–orbit coupling.", "The remaining notes are on the crystal's structure and ground state.", "Without a U, the gap in r²SCAN+rVV10 of a compound with moments on an open d shell can be several times too narrow.", "The magnetic orders were compared without spin–orbit coupling, which is strong on Re, and can change which is lowest.", "r²SCAN+rVV10 can choose the wrong magnetic order, or give one to a crystal that really has none."], "caution": "Some of these results are doubtful; see the notes after them.", "structure": {"cell": {"a": 10.168}, "sites": [["Cs", "8c", 0.25, 0.25, 0.25], ["Re", "4a", 0, 0, 0], ["Cl", "24e", 0.233, 0, 0]], "relaxed_in": "r²SCAN+rVV10", "starting_structure": "a measured one from the Crystallography Open Database"}, "values": {"conductivity_W_per_m_K": 0.86, "isotopically_pure_conductivity_W_per_m_K": 0.88, "conductivity_in_100_nm_grains_W_per_m_K": 0.71, "frequency_below_which_heat_is_carried_in_100_nm_grains_cm-1": {"50%": 32, "90%": 59}, "percent_of_heat_by_the_lowest_three_branches_in_100_nm_grains": 88, "lattice_thermal_diffusivity_mm2_per_s": 0.65, "isochoric_heat_capacity_MJ_per_m3_K": 1.34, "heat_carriers": {"median_free_path_nm": 15, "median_speed_km_per_s": 1.4, "median_lifetime_ps": 9.1, "percent_of_heat_capacity_that_carries_half_the_heat": 1.5}, "frequency_below_which_heat_is_carried_cm-1": {"50%": 28, "90%": 51}, "percent_of_heat_by_frequency_cm-1": {"0 to 10": 7, "10 to 20": 23, "20 to 30": 21, "30 to 40": 20, "40 to 50": 19, "50 to 60": 2, "60 to 70": 3, "70 to 80": 1, "over 80": 4}, "percent_of_heat_by_branch": {"1": 27, "2": 28, "3": 36, "4": 0, "5": 1, "6": 2, "7 to 27": 7}, "modes_that_carry_the_most_heat": [{"branch": 3, "at": "q = (1/11, 1/11, 1/11)", "equivalent_wavevectors": 8, "frequency_cm-1": 14, "speed_km_per_s": 2.6, "lifetime_ps": 31, "percent_of_heat": 4.6}, {"branch": 3, "at": "q = (2/11, 0, 0)", "equivalent_wavevectors": 6, "frequency_cm-1": 14, "speed_km_per_s": 2.4, "lifetime_ps": 53, "percent_of_heat": 4.6}, {"branch": 3, "at": "q = (3/11, 1/11, 1/11)", "equivalent_wavevectors": 24, "frequency_cm-1": 25, "speed_km_per_s": 2.4, "lifetime_ps": 12, "percent_of_heat": 3.2}, {"branch": 1, "at": "q = (2/11, 2/11, 0)", "equivalent_wavevectors": 12, "frequency_cm-1": 10, "speed_km_per_s": 1.2, "lifetime_ps": 72, "percent_of_heat": 2.8}, {"branch": 3, "at": "q = (5/11, 3/11, 1/11)", "equivalent_wavevectors": 48, "frequency_cm-1": 41, "speed_km_per_s": 1.8, "lifetime_ps": 9.3, "percent_of_heat": 2.6}, {"branch": 1, "at": "q = (3/11, 1/11, 1/11)", "equivalent_wavevectors": 24, "frequency_cm-1": 14, "speed_km_per_s": 1.5, "lifetime_ps": 22, "percent_of_heat": 2.5}, {"branch": 2, "at": "q = (1/11, 1/11, 1/11)", "equivalent_wavevectors": 8, "frequency_cm-1": 7, "speed_km_per_s": 1.4, "lifetime_ps": 58, "percent_of_heat": 2.2}, {"branch": 1, "at": "q = (1/11, 1/11, 1/11)", "equivalent_wavevectors": 8, "frequency_cm-1": 7, "speed_km_per_s": 1.4, "lifetime_ps": 58, "percent_of_heat": 2.2}], "heat_capacity_weighted_anharmonic_linewidth_percent_of_frequency": 4.7, "cubic_forces_at_classical_thermal_displacements_percent_of_harmonic": 22, "four_phonon_percent_of_heat_carrying_phonons_scattering": 15, "tunnelling_percent_of_conductivity": 9}, "ground_state": {"method": "r²SCAN+rVV10", "program": "dft", "energy_above_hull_meV_per_atom": 0, "magnetic_order": "antiferromagnetic"}, "notes_on_the_results": {"notes": ["The forces are those of the antiferromagnetic state that was calculated, at 0 K. Its spins then have less symmetry than the crystal, so the fit averages the force constants over their domains, and misses the harmonic forces by 0.7%. Heat that the spins carry is left out, and so is their scattering of phonons. That scattering would lower the lattice's part, above all where the spins are disordered. In our test at 300 K, MnF₂, MnO and MnTe, and NiO and Fe₂O₃ with a U, came out at 0.7 to 1.4 times their measured conductivities, but Cr₂O₃ at 3.4 times.", "The conductivity would be 20% higher without four-phonon scattering, and 3% lower in the relaxation-time approximation.", "Our own correction for the longest sound waves, which phono3py's mesh samples poorly, gives 8% of the conductivity.", "The grains' walls are taken to scatter every phonon. The conductivity in grains includes 0.08 W/(m K) of tunnelling, which was calculated again with the walls' scattering added to the modes' widths.", "Tunnelling isn't calculated again for the mean values without four-phonon scattering and with one isotope of each element, but is held at 0.08 W/(m K).", "By the fitted force constants, the lowest optical mode at Γ is 57 cm⁻¹, with 98% of its kinetic energy on Cs; and the lowest mode of the waves that double the cell, at L, is 29 cm⁻¹, moving the atoms mostly across the wavevector, with 36% of its kinetic energy on Cs, 33% on Re and 31% on Cl. Under 40 cm⁻¹ the fit can be off by tens of cm⁻¹, and can hide a weak instability. A mode can be low because its atoms are heavy, so these shares needn't show which atom is held most loosely.", "At 300 K its phonons are strongly damped. Heat then also shifts their frequencies, which is left out, and can change the value by a third or more.", "A separate calculation of its harmonic spectrum, by frozen waves, found no imaginary mode at its own wavevectors."]}, "run_times": {"this_property": ["Drawing of randomly displaced supercells: 1 s on 4 vCPUs (Intel Xeon).", "r²SCAN+rVV10 single point, 32 runs (spin-polarised): from 16 s (54 atoms, 4 k-points) to 1.9 min (90 atoms, 12 k-points) on 16 vCPUs (AMD EPYC), summing to 20 min.", "PBEsol+U single point, 2 runs (18 atoms, spin-polarised): 13 s (36 k-points) and 29 s (72 k-points) on 4 vCPUs (AMD EPYC).", "PBEsol+U relaxation (18 atoms, 36 k-points, spin-polarised, 5 steps): 13 s on 16 vCPUs (AMD EPYC).", "PBEsol+U single point with band energies, 2 runs (18 atoms, 72 k-points, spin-polarised): 14 s (bands at 29 k-points) and 14 s (bands at 13 k-points) on 16 vCPUs (AMD EPYC).", "PBEsol+U DFPT permittivity and Born charges with their ground state (18 atoms, 36 k-points, further k-points of its own for the field's response, spin-polarised): 31 s on 16 vCPUs (AMD EPYC).", "phono3py and FourPhonon, phonon Boltzmann transport with three-phonon scattering and randomly sampled four-phonon processes, after a fit of force constants to given forces (9 atoms, 1,331 three-phonon q-points): 56 s on 16 vCPUs (Intel Xeon).", "Together these used 6.0 vCPU-hours."]}}